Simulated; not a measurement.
{"formula": "Y4InAsTe2", "space_group": "P2/m", "property": "plasma frequency and Fermi velocity", "method": {"name": "r²SCAN+rVV10", "program": "The DFT code and BoltzTraP2 26.3.1", "known_error": "In our tests on 28 metals, its plasma frequencies missed the measured ones by 13% in the median and were mostly too high, most of all in the magnets Fe and FeSn, at 1.7 and 2.6 times the measured."}, "notes": ["BoltzTraP2 interpolated the bands from 660 irreducible k-points. The sums over the Fermi surface are at 300 K, without spin–orbit coupling. The plasma frequency is Drude's, unscreened. All electrons are taken to have one mean free path λ, which isn't calculated. Correlations that make electrons heavier are left out."], "structure": {"cell": {"a": 7.493, "b": 4.203, "c": 7.538, "beta": 108.53}, "sites": [["Y", "2m", 0.2642, 0, 0.7764], ["Y", "2n", 0.252, 0.5, 0.2355], ["In", "1a", 0, 0, 0], ["As", "1e", 0.5, 0.5, 0], ["Te", "1f", 0, 0.5, 0.5], ["Te", "1g", 0.5, 0, 0.5]], "relaxed_in": "r²SCAN+rVV10", "starting_structure": "a calculated one from the Alexandria database"}, "values": {"plasma_frequency_eV": 2.33, "rms_fermi_velocity_1e5_m_per_s": 4.87, "resistivity_times_mean_free_path_1e-16_ohm_m2": 46.4, "lowest_plasma_frequency_eV": 2.14, "highest_plasma_frequency_eV": 2.53, "resistivity_times_mean_free_path_along_best_axis_1e-16_ohm_m2": 42.5, "resistivity_times_mean_free_path_along_worst_axis_1e-16_ohm_m2": 52.1}, "ground_state": {"method": "r²SCAN+rVV10", "program": "dft", "energy_above_hull_meV_per_atom": 71, "magnetic_order": "none"}, "notes_on_the_results": {"notes": ["The plasma frequency is 2.53 eV along [10−1], 2.30 along b and 2.14 along [101], with a root mean square of 2.33. On their own k-mesh, these sums have 0.25 states per eV and atom at the Fermi level.", "The resistivity times λ is 42.5 × 10⁻¹⁶ Ω m² along b, 45.6 along [10−1] and 52.1 along [101], with a harmonic mean of 46.4."]}, "run_times": {"this_property": ["r²SCAN+rVV10 single point with band energies, 5 runs (8 atoms, 224 k-points): from 8 s (bands at 100 k-points) to 21 s (bands at 660 k-points) on 16 vCPUs (AMD EPYC), summing to 73 s.", "BoltzTraP2, band interpolation and Boltzmann transport, 3 runs (8 atoms, 5 bands): from 3 s (275 irreducible k-points) to 4 s (660 irreducible k-points) on 4 vCPUs (Intel Xeon), summing to 11 s.", "Together these used 20 vCPU-minutes."]}}